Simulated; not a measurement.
{"formula": "Pb3Yb4O12", "space_group": "P-1", "property": "Bader charges", "method": {"name": "r²SCAN, with Bader's analysis of the density", "program": "our DFT code", "known_error": "In our tests on over 100 crystals, our DFT code's and VASP's mean charges of an element differed by 0.01 e in the median, and by about 0.3 e at most, in perchlorates, where our DFT code's match a calculation with all the electrons."}, "notes": ["Sites are numbered by element in the order of the structure's list, and are given only where an element's atoms differ by 0.05 e or more.", "A Bader charge is not an oxidation state: in a salt it's usually smaller, and in an alloy it also counts how the atoms share the space.", "Our own script averages the atoms' charges, and gives any maximum of the density on a bond between two like atoms of a non-metal or metalloid to those atoms.", "The values leave out spin–orbit coupling.", "The remaining notes are on the crystal's structure and ground state.", "r²SCAN binds trivalent Yb too weakly, by about 0.6 eV for each Yb atom beyond its usual error, and divalent YbCl₂ by 0.4, in our tests against measurement. It also puts Yb's filled 4f levels too high, which narrows the gap of a compound of divalent Yb or closes it.", "Beside the open 4f shell of trivalent Ce, Eu or Yb, the gap in r²SCAN usually opens at the 4f levels, and was 4 to 8 times too narrow in our tests on five oxides.", "With spin–orbit coupling a gap in r²SCAN is usually too narrow, so it needn't be nearer the real one than the gap without.", "r²SCAN can choose the wrong magnetic order, or give one to a crystal that really has none."], "caution": "The crystal's structure or ground state is in some doubt; see the notes after the results.", "values": {"mean_charges_e": {"Pb": 2.13, "Yb": 2.17, "O": -1.26}, "charges_of_unlike_sites_e": {"O1": -1.19, "O2": -1.23, "O3": -1.24, "O4": -1.28, "O5": -1.32, "O6": -1.28}, "mean_basin_volumes_Å3": {"Pb": 14.3, "Yb": 12.3, "O": 13.7}}, "structure": {"cell": {"a": 6.36, "b": 6.418, "c": 6.599, "alpha": 100.44, "beta": 98.74, "gamma": 99.42}, "sites": [["Pb", "1a", 0, 0, 0], ["Pb", "2i", 0.1492, 0.6017, 0.3232], ["Yb", "2i", 0.3045, 0.1313, 0.6101], ["Yb", "2i", 0.3967, 0.6997, 0.8628], ["O", "2i", 0.0461, 0.675, 0.8953], ["O", "2i", 0.0761, 0.9239, 0.3163], ["O", "2i", 0.1785, 0.4242, 0.5805], ["O", "2i", 0.3193, 0.0645, 0.9369], ["O", "2i", 0.4238, 0.8169, 0.5731], ["O", "2i", 0.4238, 0.5871, 0.1736]], "relaxed_in": "r²SCAN", "starting_structure": "a guess, made by putting other elements into another crystal's structure, and relaxing or resizing it with learned potentials"}, "ground_state": {"method": "r²SCAN", "program": "our DFT code", "energy_above_hull_meV_per_atom": 0, "magnetic_order": "antiferromagnetic", "kind_of_order_is_decided_in_this_method": false}, "notes_on_the_results": {"notes": ["The remaining notes are on the crystal's structure and ground state.", "The magnetic order is undecided, since the lowest states are too close to rank with confidence.", "The ground state's band edges weren't searched for again with spin–orbit coupling, so its gap with that may be too wide."]}, "run_times": {"this_property": ["Our DFT code, r²SCAN single point with Bader charges (38 atoms, 84 k-points, spin-polarised): 9.8 min on 16 vCPUs (Intel Xeon)."]}}